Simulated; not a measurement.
{"formula": "Sc3Hf2TaN6", "space_group": "C2/m", "property": "orbital make-up of the electronic states", "method": {"name": "r²SCAN, with Löwdin's projections of the states", "program": "our DFT code", "known_error": "In our tests on 61 crystals, our DFT code and VASP agreed within 0.05 eV on a centre and 1 point on a share nine times in ten, but another choice of orbitals often changes a share by 10 to 60% of itself, and typically moves a centre by 0.1 eV, or by 0.3 for an early metal's d and 0.7 for a metal's p."}, "notes": ["Our DFT code projects the states on free atoms' orbitals, made orthogonal by Löwdin's method, and our own script averages over energy, so counts and shares are approximate.", "A shell's centre is the mean energy of the middle 80% of its filled states, over all its element's atoms, and its marks are the means around their 10% and 90% points. Its count includes its share of the bonds, so a formally empty shell has one too.", "What a shell has below the lowest energy that is counted, as in the 2s bands of N, O and F, is left out, so its count can be short.", "Energies are from the Fermi level, and states are counted down to −12 eV. A shell may have gaps between its marks, so its centre is a mean and needn't be a level. Weight in a distant band can pull a mark far out, and the centre too.", "Densities of states are of both spins, and are converged to about 5%, except beside narrow peaks and in dips. Those at the Fermi level are averaged over about 0.1 eV, so beside a steep edge they take in its tail.", "The rest of the states lies in shells that aren't named, such as most elements' outer s, or in no orbital, as between the atoms. Most metals' empty p shells aren't projected on, so their neighbours' counts and shares take in part of that weight.", "The d shell of Sc is wide enough to take in part of the neighbours' states, so its weight in the filled states and at the Fermi level can be too high.", "These states are calculated without spin–orbit coupling, which would split Hf 5d and Ta 5d."], "values": {"filled_shells": {"Sc 3d": {"electrons_per_atom": 1.6, "centre_eV": -4.22, "lower_mark_eV": -6.7, "upper_mark_eV": -0.6}, "Hf 5d": {"electrons_per_atom": 2.3, "centre_eV": -4.92, "lower_mark_eV": -7.2, "upper_mark_eV": -0.8}, "Ta 5d": {"electrons_per_atom": 3.2, "centre_eV": -4.38, "lower_mark_eV": -7.0, "upper_mark_eV": -0.4}, "N 2p": {"electrons_per_atom": 4.2, "centre_eV": -5.24, "lower_mark_eV": -6.9, "upper_mark_eV": -3.6}}, "states_at_the_fermi_level_per_eV_per_atom": 0.27, "mean_states_per_eV_per_atom_in_ranges_from_the_fermi_level": {"−1.5 to 0 eV": 0.18, "−0.3 to 0 eV": 0.25, "0 to 0.3 eV": 0.29, "0 to 1.5 eV": 0.32}, "shares_at_the_fermi_level_percent": {"Ta 5d": 32, "Sc 3d": 26, "Hf 5d": 20, "N 2p": 19, "the rest": 3}, "states_at_the_fermi_level_per_eV_per_atom_of_its_element": {"Sc 3d": 0.28, "Hf 5d": 0.33, "Ta 5d": 1.04, "N 2p": 0.1}}, "structure": {"cell": {"a": 5.475, "b": 9.483, "c": 5.508, "beta": 109.41}, "sites": [["Sc", "2a", 0, 0, 0], ["Sc", "4g", 0, 0.3333, 0], ["Hf", "4h", 0, 0.1671, 0.5], ["Ta", "2d", 0, 0.5, 0.5], ["N", "4i", 0.2502, 0, 0.7462], ["N", "8j", 0.2475, 0.3341, 0.7445]], "relaxed_in": "r²SCAN", "starting_structure": "a calculated one from the Alexandria database"}, "ground_state": {"method": "r²SCAN", "program": "our DFT code", "energy_above_hull_meV_per_atom": 55, "magnetic_order": "none"}, "notes_on_the_results": {"notes": ["Within 1.5 eV of the Fermi level the density of states, per eV and atom and averaged over about 0.1 eV, is highest (0.44) at the upper end of that range. Within 1.5 eV of the Fermi level it is lowest (0.097) at the lower end of that range."]}, "run_times": {"this_property": ["Our DFT code, r²SCAN single point with density of states (12 atoms, 448 k-points, 2,925-point k-mesh for the density of states): 49 s on 16 vCPUs (AMD EPYC)."]}}